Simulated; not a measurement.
{"material": "amorphous Al₈₄Zr₁₆ oxide", "nominal_atomic_percent": {"Al": 32.56, "O": 61.24, "Zr": 6.2}, "how_its_cells_were_made": "The learned potential PET-MAD-S 1.6 cooled 6 melts of about 98 atoms (starting temperature 2900 to 3500 K) at 65 to 76 K/ps, with its pressure corrected to DFT's, to 45% of their starting temperature, and then to 300 K in a few ps. VASP, in r²SCAN+rVV10 without spin, then relaxed each glass's atoms and volume at 0 K. Springs kept the hot anions from pairing. So fast a quench leaves more disorder than a real glass has, and the composition may really crystallise or unmix.", "cell": "Number 3 of 6. One cell's values scatter about the glass's.", "atoms_in_the_cell": {"Al": 32, "O": 60, "Zr": 6}, "structure": {"method": "A learned potential's quench, last relaxed in r²SCAN+rVV10 by our DFT code.", "cubic_cell_side_angstrom": 10.428, "positions_angstrom": {"Al": [[1.42, 5.26, 6.32], [9.63, 2.62, 1.45], [2.0, 1.61, 5.54], [9.24, 5.02, 6.75], [8.45, 1.15, 9.18], [0.15, 10.12, 7.88], [6.49, 4.83, 5.57], [3.11, 6.33, 8.97], [3.5, 6.99, 1.65], [4.99, 4.53, 10.21], [3.94, 10.05, 8.38], [7.88, 3.78, 9.24], [1.73, 8.41, 9.73], [7.78, 9.18, 1.29], [7.17, 7.66, 6.53], [2.35, 9.29, 6.28], [10.24, 7.84, 5.55], [5.09, 5.19, 2.91], [7.55, 1.35, 3.4], [5.17, 2.08, 9.44], [5.61, 10.24, 2.49], [10.17, 10.06, 0.45], [4.6, 3.41, 6.79], [0.33, 2.54, 7.99], [8.0, 2.5, 6.25], [4.2, 6.55, 6.56], [4.39, 2.3, 2.08], [2.48, 7.07, 4.07], [3.11, 9.9, 3.3], [8.17, 10.07, 6.07], [8.35, 4.37, 3.64], [5.12, 9.18, 5.58]], "O": [[10.31, 8.76, 9.25], [5.55, 7.46, 5.81], [0.33, 3.92, 1.82], [1.88, 6.0, 1.87], [4.69, 3.49, 8.52], [3.02, 7.75, 5.65], [6.64, 4.89, 9.73], [4.68, 6.83, 8.31], [3.98, 10.01, 6.63], [3.41, 7.68, 10.39], [3.37, 2.48, 6.1], [8.88, 2.63, 7.8], [8.83, 0.07, 7.62], [5.42, 9.49, 9.01], [2.69, 8.33, 2.66], [10.39, 6.34, 6.42], [4.99, 5.82, 1.21], [6.59, 9.58, 6.36], [0.72, 7.63, 4.09], [9.12, 5.85, 3.27], [7.65, 5.92, 6.3], [5.92, 9.06, 1.21], [1.19, 3.1, 9.48], [2.59, 2.76, 1.42], [3.22, 4.96, 10.05], [3.78, 0.56, 2.06], [0.59, 9.08, 6.48], [4.8, 5.0, 5.97], [3.68, 1.06, 9.37], [8.47, 2.77, 2.82], [0.44, 3.97, 6.91], [5.11, 2.9, 0.58], [8.99, 5.12, 8.53], [0.16, 1.17, 1.39], [8.81, 2.78, 10.36], [4.1, 3.74, 3.12], [2.25, 10.4, 4.77], [7.5, 10.14, 2.8], [8.4, 10.38, 0.1], [8.67, 3.9, 5.35], [6.38, 3.15, 6.28], [6.61, 4.81, 3.78], [7.43, 7.66, 8.29], [1.93, 5.37, 4.64], [1.37, 6.66, 9.37], [2.73, 5.75, 7.31], [8.1, 1.15, 5.12], [1.27, 2.52, 4.24], [4.79, 9.59, 3.93], [5.88, 1.6, 2.89], [4.04, 6.47, 3.38], [9.94, 6.04, 0.51], [8.6, 8.41, 5.59], [7.72, 7.61, 0.35], [9.61, 8.76, 1.65], [6.84, 1.91, 9.0], [0.99, 1.2, 6.97], [0.08, 0.9, 9.25], [1.56, 9.77, 0.41], [2.35, 9.23, 8.26]], "Zr": [[10.32, 6.98, 2.29], [1.92, 1.39, 0.16], [5.84, 7.83, 9.8], [9.05, 7.04, 9.38], [1.98, 3.9, 3.16], [1.22, 4.85, 0.12]]}}, "density": {"method": "The volume that VASP's r²SCAN+rVV10 gave after the learned potential's quench.", "known_error": "It was 4% from the measured density (root mean square) in 45 oxide glasses and dense films.", "g_per_cm3": 3.47}, "thermal_conductivity": {"method": "Calculated by the harmonic theory of Allen and Feldman, in r²SCAN+rVV10 without spin, by our plane-wave PAW DFT code. That relaxed the cell's atoms again at its volume, to 0.003 eV/Å, and found its force constants by perturbation theory, at 500 eV and Γ. They were interpolated to 4×4×4 wavevectors, with the long-ranged forces of the Born charges. A mode's diffusivity sums its couplings to the others by the heat flux, and we gave that sum's delta function a Gaussian's standard deviation of 1.5 meV, which is four spacings of the lower half of the modes. The modes have Bose–Einstein statistics, and the structure is frozen at every temperature. Anharmonicity, the long free paths of sound waves, any electrons' heat and a film's interfaces are left out.", "known_error": "It usually reads low, and it failed its check on films. For about 55 bulk oxide glasses at room temperature, it gave a median 0.8 of the measured value, and 0.65 to 1.1 for eight in ten. About a quarter of those were measured as diffusivities, which we multiplied by our own heat capacities. For 19 oxide and nitride films the median was 0.8 too, but that range was 0.5 to 1.6, and it predicted the changes between one laboratory's films no better than assuming none. In–Zn and In–Ga–Zn oxides read 0.45 to 0.75, and no oxide of Hf or Zr could be checked. Other temperatures are nearly unchecked, and the cold values can be much lower still, as Si₃N₄'s was at 100 K.", "at_300_k_w_per_m_k": 1.21, "along_x_y_and_z_at_300_k_w_per_m_k": [1.32, 1.2, 1.12], "by_temperature_w_per_m_k": {"100 K": 0.471, "150 K": 0.738, "200 K": 0.945, "250 K": 1.1, "300 K": 1.21, "400 K": 1.36, "500 K": 1.44, "600 K": 1.5}}, "dielectric_response": {"method": "Perturbation theory in r²SCAN+rVV10 by our DFT code, on a shifted 2×2×2 mesh, with the ions' part from the harmonic modes at Γ. One soft mode can dominate that part in a cell.", "known_error": "These weren't themselves checked against measurements. In 356 oxide cells both constants were a median 2% above those of a method in VASP, whose static constant erred by about 25% against measured oxides. That one was 1.6 to 1.8 times too high for five of nine films with much La or Zr, and only 0.4 to 0.6 of the four highest measured constants, those of Nb₂O₅, SrTa₂O₆, LaLuO₃ and a bismuth borate.", "electronic_dielectric_constant": 3.04, "static_dielectric_constant": 9.28, "mean_born_charges_e": {"Al": 2.8, "O": -1.94, "Zr": 4.51}}, "run_times": ["r²SCAN+rVV10 relaxation, perturbation theory with a field and Allen–Feldman sums in our DFT code (98 atoms): 340 s on 16 vCPUs (AMD EPYC)."]}